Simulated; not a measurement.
{"formula": "Ca2MnTaO6", "space_group": "P2_1/c", "property": "band gap", "method": {"name": "HSE06, without phonons or spin–orbit coupling, but for the values that name the coupling", "program": "dft", "known_error": "In our tests on 44 magnetic insulators of 3d metals, HSE06 missed the measured gap, mostly an edge of absorption, by 0.7 eV on average, and was usually too wide."}, "notes": ["Whether the gap is direct is judged in the zone of the magnetic cell, which is twice as large as the crystal's primitive cell and folds its bands.", "HSE06 can hold up moments and open a false gap in a compound that is really a metal, as many with one d electron or a mixed valence are.", "That is with the moments along c, and is only an estimate, since a magnet's band edges may be other states in the two methods.", "The remaining notes are on the crystal's structure and ground state.", "r²SCAN+U can choose the wrong magnetic order, or give one to a crystal that really has none."], "caution": "The crystal's structure or ground state is in some doubt; see the notes after the results.", "values": {"band_gap_eV": 1.9, "gap_type": "indirect", "least_direct_gap_eV": 2.45, "band_gap_with_spin_orbit_eV": 1.9, "sizes_of_the_largest_moments_within_atomic_spheres_μB": {"Mn": 3.3}}, "structure": {"cell": {"a": 5.49, "b": 5.643, "c": 9.353, "beta": 126.36}, "sites": [["Ca", "4e", 0.2404, 0.0505, 0.7498], ["Mn", "2a", 0, 0, 0], ["Ta", "2d", 0.5, 0, 0.5], ["O", "4e", 0.163, 0.1955, 0.4546], ["O", "4e", 0.2596, 0.7109, 0.4538], ["O", "4e", 0.3302, 0.0273, 0.2432]], "relaxed_in": "r²SCAN+U (U = 1.7 eV on Mn)", "starting_structure": "a guess, made by putting other elements into a known structure and scaling its cell"}, "ground_state": {"method": "r²SCAN+U", "program": "dft", "energy_above_hull_meV_per_atom": 6, "band_gap_eV": 0.51, "band_gap_with_spin_orbit_eV": 0.51, "magnetic_order": "antiferromagnetic"}, "notes_on_the_results": {"notes": ["Spin–orbit coupling doesn't change the gap in r²SCAN+U on this structure, and so is taken not to change HSE06's.", "The remaining notes are on the crystal's structure and ground state.", "The crystal lies 6 meV per atom above another structure of this formula, one built by analogy with a form of Ca₂CrTaO₆, in space group P-1."]}, "run_times": {"this_property": ["HSE06 single point with band energies (40 atoms, 16 k-points, bands at 1 k-point, spin-polarised): 1.7 min on 32 vCPUs (Intel Xeon)."]}}